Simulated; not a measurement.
{"film": "amorphous SiOₓ with x = 1.5", "guest": "V", "method": "Plane-wave PAW DFT in our DFT code, at Γ, in fixed periodic cells with one added atom of the guest. Many starts were proposed by a learned potential, and r²SCAN found every structure here, with a cutoff of 330 eV, coarse grids and a held total spin. Energies are single points at those structures, with a free spin and the program's search for lower electronic states, in r²SCAN, r²SCAN+rVV10 and PBEsol at 570 eV, and in HSE06 and DD-PBE0 at 510 eV. (The cutoffs are smooth, and the program's warnings quote their upper ends, 10% higher.) Another method may prefer another site, spin or path than r²SCAN's. DD-PBE0 is PBE0 with 1/ε∞ of exact exchange, here 0.39. A full shell with a wide gap was tested for a magnetic state only in r²SCAN. There is no spin–orbit coupling, and no thermal or zero-point term. A cell's highest filled and lowest empty Kohn–Sham levels are given where they lie at the guest, shifted for its images, which can put them outside the gap.", "cells": "The film is modelled by 5 periodic cells, with no surface, which were chosen from 12 for a low energy and a wide gap. Each was built from chosen groups, with no dangling bond, by Wooten, Winer and Weaire's bond switching on our own rough springs, at a chosen 2.2 g/cm³, so its chemistry is assumed, and a deposited film has more defects. The learned potential PET-MAD-S 1.6 then relaxed each, with or without a brief anneal, and kept whichever of 60 or more local disturbances lowered it, and r²SCAN+rVV10 relaxed it to zero stress. This record uses 2 of them.", "check_against_measurements": "We found no measured energy of solution or charge level to check these against. Ten ions' bonds in silica, two silicate glasses and As₂Se₃ were a mean of 3.7% from those in X-ray absorption, and mostly too long, which missed our mark of 3%. The measured ions have compensating charges nearby, which these lack, and six are in a glass of another composition.", "known_errors": "Cells scatter by a median 0.14 eV, and in 10 trials another seed's first search moved the stablest energy by a mean of 0.15 eV (each about 6% of a typical one), and at worst by 0.65 eV. In cells four times as large, 9 energies at charge +1 moved by a mean of 0.02 eV (about 1%), 16 at +2 by 0.10 eV (2%), and 10 at higher charges by 0.25 eV (5%), and at worst by 0.53 eV. About a tenth of charged sites have a potential that is centred away from the guest, and can be further off. VASP's r²SCAN, at the same structures, differed from 21 energies of solution by a mean of 0.04 eV (1.5%). A search twice as hard found a site over 0.1 eV lower for 16 of 81 charges, and ended that much higher for 3. Real films have rarer and deeper sites, and other defects, than a few small cells do, and their density may differ.", "film_alone": {"atoms_in_a_cell": {"Si": 44, "O": 66}, "density_g_per_cm3": 2.22, "r²SCAN_permittivity_at_Γ_as_a_median_of_three_cells": {"static": 4.45, "optical": 2.58}, "gap_at_Γ_eV": {"r²SCAN": 3.25, "r²SCAN+rVV10": 3.2, "PBEsol": 2.83, "HSE06": 4.02, "DD-PBE0": 5.84}}, "definitions": "An energy of solution is that of moving one atom from its own crystal (bcc V, relaxed in each semilocal method on a dense mesh), or from the vacuum, to the lowest site found in a cell. Any electrons go to or from the middle of that method's gap. A real contact sets another Fermi level, and each eV higher adds the charge × 1 eV, so a negative energy needn't mean that the metal dissolves. A charge is the whole cell's, and needn't be the guest's oxidation state. Its images are corrected by Kumagai and Oba's scheme. Charges from 0 to +3 were tried. A learned potential relaxed over 100 starts in a cell, in its voids and its bonds, and at each charge r²SCAN relaxed the lowest few and some others. The guest replaces no atom, so a slow reaction with the film could end lower. A charge has values only if r²SCAN leaves no loose electron, hole or spin in the film in at least half of the cells, though the film's own bonds may take up or give a pair of electrons. A level under 0 or over the gap lies in a band. Two of the film's atoms count as bonded up to 0.33 Å over their covalent radii's sum, unless both are Si, Ge, B or P and they share two or more N, O or C neighbours. A bond is listed as broken or made only if their distance also changes by over 0.5 Å, and a metal's contacts with metals, Si or Ge aren't listed.", "stablest_charge_at_mid-gap": {"r²SCAN": "0", "r²SCAN+rVV10": "0", "PBEsol": "0", "HSE06": "+1", "DD-PBE0": "+1"}, "its_mean_energy_of_solution_eV": {"from_its_crystal": {"r²SCAN": 2.11, "r²SCAN+rVV10": 2.06, "PBEsol": 2.9}, "from_the_free_atom": {"r²SCAN": -2.54, "r²SCAN+rVV10": -2.85, "PBEsol": -3.08, "HSE06": -2.07, "DD-PBE0": -2.06}}, "references'_moments_μB": {"the_free_atom": 5.0}, "mean_charge_levels_over_the_valence_edge_eV": {"r²SCAN": {"+2/+1": 0.61, "+1/0": 1.51}, "r²SCAN+rVV10": {"+2/+1": 0.61, "+1/0": 1.5}, "PBEsol": {"+2/+1": 0.23, "+1/0": 1.23}, "HSE06": {"+2/+1": 1.18, "+1/0": 2.04}, "DD-PBE0": {"+2/+1": 2.35, "+1/0": 3.09}}, "methods_agree_on": {"the_stablest_charge": false, "the_sign_from_its_crystal": true, "the_sign_from_the_free_atom": true}, "by_charge": {"0": {"mean_from_its_crystal_eV": {"r²SCAN": 2.11, "r²SCAN+rVV10": 2.06, "PBEsol": 2.9}, "mean_from_the_free_atom_eV": {"r²SCAN": -2.54, "r²SCAN+rVV10": -2.85, "PBEsol": -3.08, "HSE06": -2.04, "DD-PBE0": -1.89}, "r²SCAN_lowest_sites": {"cell 1": {"from_its_crystal_eV": 2.18, "film's_bonds_changed": {"broken": {"Si–O": 1}}, "neighbours_Å": "O 1.84, O 2.10, O 2.42, Si 2.51", "cell's_moment_μB": 3.0, "guest's_Hirshfeld_moment_μB": 2.65, "highest_filled_level": {"over_the_film's_valence_edge_eV": 1.51, "share_on_the_guest": 0.75}, "lowest_empty_level": {"over_the_film's_valence_edge_eV": 3.36, "share_on_the_guest": 0.59}, "atoms_within_3.6_Å_of_the_guest_xyz": "O 0.62 -1.73 0.06; O -1.26 0.81 1.48; O -0.91 1.70 -1.47; Si 2.35 0.40 0.80; Si 1.70 -2.28 -1.04; Si -0.23 1.57 2.62; Si 1.71 2.38 1.63; Si -0.11 1.68 -2.92; Si -2.95 0.90 1.38; O -0.39 0.20 -3.48; Si -2.10 2.69 -0.83; O -3.12 1.74 -0.01"}, "cell 2": {"from_its_crystal_eV": 2.05, "film's_bonds_changed": {"broken": {"Si–O": 1}}, "neighbours_Å": "O 1.84, O 2.14, O 2.43, Si 2.54, O 2.64", "cell's_moment_μB": 3.0, "guest's_Hirshfeld_moment_μB": 2.61, "highest_filled_level": {"over_the_film's_valence_edge_eV": 0.96, "share_on_the_guest": 0.77}, "lowest_empty_level": {"over_the_film's_valence_edge_eV": 2.65, "share_on_the_guest": 0.74}, "atoms_within_3.6_Å_of_the_guest_xyz": "O 1.50 0.03 1.07; O 0.61 -0.56 -1.97; O -2.25 -0.35 -0.84; Si -1.09 -1.77 1.47; O 1.36 1.79 -1.39; Si -1.87 -2.01 -0.63; Si 0.21 -2.20 -1.79; Si 1.27 0.79 -2.67; Si 1.84 0.44 2.57; O 1.34 -2.92 -0.85; Si -3.31 0.65 -0.06; O -2.68 2.12 -0.26"}}}, "+1": {"mean_from_its_crystal_eV": {"r²SCAN": 2.23, "r²SCAN+rVV10": 2.16, "PBEsol": 3.08}, "mean_from_the_free_atom_eV": {"r²SCAN": -2.42, "r²SCAN+rVV10": -2.75, "PBEsol": -2.89, "HSE06": -2.07, "DD-PBE0": -2.06}, "r²SCAN_lowest_sites": {"cell 1": {"from_its_crystal_eV": 1.87, "charge_correction_in_that_eV": 0.37, "film's_bonds_changed": "none", "neighbours_Å": "O 2.12, O 2.19, O 2.35, O 2.36, O 2.42", "cell's_moment_μB": 4.0, "guest's_Hirshfeld_moment_μB": 3.09, "highest_filled_level": {"over_the_film's_valence_edge_eV": 0.67, "share_on_the_guest": 0.63}, "atoms_within_3.6_Å_of_the_guest_xyz": "O -0.69 1.61 1.19; O 1.49 -1.51 -0.55; O 1.43 1.55 -1.03; O -0.98 -1.53 1.51; O -1.93 -0.76 -1.25; Si 0.35 1.18 2.50; Si 1.13 -1.33 -2.20; Si 0.25 -1.13 2.61; Si 2.56 -1.70 0.75; Si -1.20 -1.48 -2.58; O 1.60 -1.88 2.06; Si 2.05 0.83 -2.42; Si -1.59 2.89 0.57; O -0.97 3.29 -0.90; Si 2.28 2.74 -0.11"}, "cell 2": {"from_its_crystal_eV": 2.59, "charge_correction_in_that_eV": 0.38, "film's_bonds_changed": "none", "neighbours_Å": "O 2.11, O 2.17, O 2.19, O 2.25", "cell's_moment_μB": 4.0, "guest's_Hirshfeld_moment_μB": 3.22, "highest_filled_level": {"over_the_film's_valence_edge_eV": 0.35, "share_on_the_guest": 0.88}, "atoms_within_3.6_Å_of_the_guest_xyz": "O 0.93 -1.89 0.05; O -0.80 2.02 -0.02; O -1.76 -1.27 0.29; O 1.36 1.34 -1.18; Si 0.01 2.28 -1.48; Si -1.77 -1.60 -1.38; Si 0.28 -2.59 -1.32; Si 1.22 -2.29 1.62; O -2.48 0.86 1.60; O -0.91 1.54 -2.60; Si -2.26 2.23 0.76; Si -2.87 -0.72 1.37; O -0.08 -2.08 2.52; Si -2.16 0.40 -2.49; O 3.30 0.53 0.30; O 2.36 -1.23 2.06; Si 3.03 1.24 -1.11; O 1.20 -2.05 -2.53"}}}, "+2": {"mean_from_its_crystal_eV": {"r²SCAN": 3.24, "r²SCAN+rVV10": 3.15, "PBEsol": 4.27}, "mean_from_the_free_atom_eV": {"r²SCAN": -1.41, "r²SCAN+rVV10": -1.76, "PBEsol": -1.71, "HSE06": -1.24, "DD-PBE0": -1.49}, "r²SCAN_lowest_sites": {"cell 1": {"from_its_crystal_eV": 3.01, "charge_correction_in_that_eV": 1.41, "film's_bonds_changed": "none", "neighbours_Å": "O 2.11, O 2.17, O 2.17, O 2.23, O 2.25", "cell's_moment_μB": 3.0, "guest's_Hirshfeld_moment_μB": 2.69, "lowest_empty_level": {"over_the_film's_valence_edge_eV": 0.97, "share_on_the_guest": 0.8}, "atoms_within_3.6_Å_of_the_guest_xyz": "O -0.86 -0.43 1.88; O 1.07 1.77 0.66; O 1.71 -1.34 0.07; O -2.04 0.74 -0.51; O -0.10 -1.52 -1.65; O 1.34 0.43 -2.45; Si 0.96 -2.53 -0.84; O -0.44 2.58 -1.27; Si 0.06 -0.44 -2.93; Si -1.66 1.68 -1.82; Si 2.24 1.26 1.74; O 1.45 0.30 2.76; O -1.17 0.60 -2.93; Si 0.64 3.14 -0.21; Si 0.09 -0.38 3.30; Si -2.54 -0.62 2.12; Si 3.31 -0.83 -0.10; Si -3.45 0.02 0.13; O 3.33 0.48 0.84; O 0.06 -3.53 0.01"}, "cell 2": {"from_its_crystal_eV": 3.47, "charge_correction_in_that_eV": 1.39, "film's_bonds_changed": "none", "neighbours_Å": "O 2.08, O 2.13, O 2.16, O 2.20, O 2.27", "cell's_moment_μB": 3.0, "guest's_Hirshfeld_moment_μB": 2.68, "lowest_empty_level": {"over_the_film's_valence_edge_eV": 0.43, "share_on_the_guest": 0.79}, "atoms_within_3.6_Å_of_the_guest_xyz": "O -1.44 0.51 1.41; O -0.62 0.86 -1.84; O 0.93 1.87 0.55; O 1.51 -0.27 -1.58; O -0.92 -1.83 0.99; Si -2.06 -0.94 1.85; O 2.88 0.16 0.53; Si 0.76 0.64 -2.79; Si -2.25 1.84 0.66; Si 2.76 -0.88 -0.70; Si -2.26 1.27 -1.65; Si -0.28 3.09 0.67; Si 2.52 1.65 1.07; O 2.29 -2.29 -0.10; O -2.97 -0.16 -1.97"}}}}, "charges_with_no_value": {"+3": "In r²SCAN a hole lies in the film, or in a new bond between its anions, in most or all of the cells."}, "doubts": ["Some of these results are doubtful; see the notes after them."], "notes_on_the_results": {"doubts": ["No lower charge than the stablest was tried."]}, "run_times": ["the guest's starting places, by geometry alone, 2 runs: 11 to 13 s each on 4 vCPUs (AMD EPYC 9755).", "relaxations with a learned potential, and not DFT, 16 runs (111 atoms): 7 to 28 s each on one shared H100.", "relaxations at each charge, in r²SCAN at the searches' cutoff, in our DFT code, 2 runs (111 atoms): 223 to 290 s each on one H100.", "single points in r²SCAN, then r²SCAN+rVV10, then PBEsol, with the search for lower states, in our DFT code, 8 runs (110 to 111 atoms): 56 to 502 s each on 8 vCPUs (AMD EPYC, AMD EPYC 9755).", "single points in HSE06, then DD-PBE0, with the search for lower states, in our DFT code, 2 runs (110 atoms): 13 to 14 s each on one H200.", "single points in HSE06, then DD-PBE0, with the search for lower states, in our DFT code, 6 runs (111 atoms): 34 to 45 s each on one H100.", "relaxations of the film with the guest taken out, in r²SCAN at the searches' cutoff, in our DFT code, 2 runs (110 atoms): 244 to 424 s each on 4 vCPUs (AMD EPYC 9755).", "the free atom in r²SCAN, in our DFT code (1 atoms): 92 s on 8 vCPUs (AMD EPYC).", "the free atom in r²SCAN+rVV10, in our DFT code (1 atoms): 97 s on 8 vCPUs (AMD EPYC).", "the free atom in PBEsol, in our DFT code (1 atoms): 85 s on 8 vCPUs (AMD EPYC).", "the free atom in HSE06, in our DFT code (1 atoms): 114 s on 8 vCPUs (AMD EPYC).", "the free atom in DD-PBE0, in our DFT code (1 atoms): 369 s on 8 vCPUs (AMD EPYC 9755).", "the guest's own crystal, relaxed in r²SCAN, in our DFT code (1 atoms): 15 s on 8 vCPUs (AMD EPYC).", "the guest's own crystal, relaxed in r²SCAN+rVV10, in our DFT code (1 atoms): 14 s on 8 vCPUs (AMD EPYC).", "the guest's own crystal, relaxed in PBEsol, in our DFT code (1 atoms): 9 s on 8 vCPUs (AMD EPYC)."]}